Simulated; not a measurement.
{"formula": "MgSO4", "space_group": "Cmcm", "property": "elastic stiffness", "method": {"name": "r²SCAN, from the stresses under strains of about 1% with the atoms relaxed, at 0 K", "program": "dft", "known_error": "In our tests of r²SCAN on semiconductors and insulators without moments, the bulk modulus was typically 6% from the measured one (167 crystals), and the shear modulus 4%, mostly too high (57)."}, "notes": ["The constants are the independent ones, in Voigt's notation, with x along a and y in the plane of a and b.", "The first three moduli are a polycrystal's, as Hill's means of Reuss's and Voigt's bounds, and they give the sound speeds and the Debye temperature. The hydrostatic bulk modulus is a single crystal's, in the limit of zero pressure. The minimum conductivity is Cahill's estimate of what vibrations alone would carry in the same solid fully disordered, at high temperature, and isn't the crystal's.", "An elastically stable crystal can still have unstable vibrations.", "The remaining notes are on the crystal's structure and ground state.", "The gap in r²SCAN is typically 20 to 30% too narrow, by our tests."], "structure": {"cell": {"a": 5.183, "b": 7.9, "c": 6.464}, "sites": [["Mg", "4a", 0, 0, 0], ["S", "4c", 0, 0.3509, 0.25], ["O", "8f", 0, 0.2492, 0.0622], ["O", "8g", 0.2346, 0.4622, 0.25]], "relaxed_in": "r²SCAN", "starting_structure": "a measured one from the Crystallography Open Database"}, "values": {"bulk_modulus_GPa": 76.7, "shear_modulus_GPa": 55.6, "young_modulus_GPa": 134, "poisson_ratio": 0.21, "elastically_stable": true, "elastic_constants_GPa": {"C11": 233, "C12": 53.9, "C13": 48.9, "C22": 141, "C23": 28.2, "C33": 105, "C44": 58.2, "C55": 62.3, "C66": 48.7}, "density_g_per_cm3": 3.02, "hydrostatic_bulk_modulus_GPa": 71.2, "bulk_modulus_bounds_GPa": [71.2, 82.3], "shear_modulus_bounds_GPa": [54.3, 57.0], "universal_anisotropy_index": 0.41, "bulk_over_shear_modulus": 1.38, "young_moduli_along_x_y_z_GPa": [197, 126, 92.0], "linear_compressibilities_along_x_y_z_per_TPa": [1.57, 4.98, 7.49], "longitudinal_sound_speed_km_per_s": 7.07, "transverse_sound_speed_km_per_s": 4.29, "mean_sound_speed_km_per_s": 4.74, "debye_temperature_K": 634, "minimum_lattice_thermal_conductivity_W_per_m_K": 1.8}, "measured": ["Measured: bulk modulus 64.11 GPa (neutron powder diffraction to 6.4 GPa at room temperature).", "Measured: density 2.93 g/cm³.", "Measured: density 2.96 g/cm³ (orthorhombic)."], "ground_state": {"method": "r²SCAN", "program": "dft", "energy_above_hull_meV_per_atom": 0, "magnetic_order": "none"}, "run_times": {"this_property": ["r²SCAN relaxation in a fixed cell for the elastic constants, 6 runs (12 atoms, 144 k-points): from 8 s (5 steps) to 22 s (6 steps) on 16 vCPUs, summing to 93 s.", "r²SCAN relaxation in a fixed cell for the elastic constants (12 atoms, 144 k-points, 3 steps): 9 s on 4 vCPUs (AMD EPYC).", "Together these used 25 vCPU-minutes."]}}